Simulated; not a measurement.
{"formula": "FePdGa2", "space_group": "P4/mmm", "property": "optical response and colour of a metal", "method": {"name": "r²SCAN", "program": "dft", "known_error": "In our tests on 21 metals, its reflectance near 633 nm missed the measured one by 4 percentage points in the median, but by 19 to 28 in copper, TiN and AuAl₂, and in an earlier test by 38 in VN."}, "notes": ["The spectrum is that of independent particles, without local fields or spin–orbit coupling. The free electrons' damping isn't calculated, but taken as 0.1 eV. The transitions between bands are smeared by 0.1 eV, and their lifetimes, which would smooth peaks and dips, are left out.", "A reflectance is a flat surface's at normal incidence, and the colour is that of its mirror reflection in daylight. They and ε are means over polarisations. The film is free-standing and has that mean ε, and the sunlight is AM1.5G. The sphere is far smaller than the wavelength, and a value for a range is a mean over photon energy.", "These are the figures of the magnetic order that is given, and can change much with that order. The plasma energy and colour can be far off if the moments are false.", "The lowest plasmon is taken as the first energy at which ε₁ rises through zero with an ε₂ under 2, or under 5 if that zero is sharp. The strongest peak of energy loss can lie far higher. Over 8 eV ε₁ often grazes zero, so the plasmon can be many eV wide, and another zero could have counted. Its energy hasn't been tested against measurement.", "The remaining notes are on the crystal's structure and ground state.", "r²SCAN puts the magnetic metals Cr, Fe and Co too low in energy beside many of their compounds, so one that has been made can seem unstable, most of all where that element is among its competing phases.", "r²SCAN can give a metal moments that are too large, or that the real one lacks, and can choose the wrong order."], "values": {"unscreened_plasma_energy_of_free_electrons_eV": 4.23, "least_unscreened_plasma_energy_over_polarisations_eV": 2.85, "polarisation_of_plasmon_and_onset": "across c", "lowest_plasmon_eV": 18.56, "interband_onset_eV": null, "reflectance_percent": {"450 nm": 47, "550 nm": 55, "633 nm": 57, "650 nm": 56}, "permittivity_at_633_nm": {"ε1": 3.0, "ε2": 26}, "interband_ε2": {"0.5 eV": 16, "0.75 eV": 17, "1 eV": 18, "1.25 eV": 20, "1.5 eV": 23, "2 eV": 25, "3 eV": 12, "5 eV": 10}, "colour_CIELAB": {"L*": 79, "a*": -1, "b*": 8, "C*": 8}, "sunlight_absorbed_by_an_opaque_piece_percent": 46, "daylight_through_a_10_nm_film_percent": 21, "width_of_hyperbolic_range_eV": 0.0, "absorption_of_a_small_sphere_in_water_um2_per_um3": {"400 to 700 nm": 15, "700 to 1350 nm": 4.8}, "mean_interband_ε2_from_800_to_2500_nm": 19}, "structure": {"cell": {"a": 2.963, "c": 6.117}, "sites": [["Fe", "1a", 0, 0, 0], ["Pd", "1b", 0, 0, 0.5], ["Ga", "2h", 0.5, 0.5, 0.2276]], "relaxed_in": "r²SCAN", "starting_structure": "a calculated one from the Alexandria database"}, "ground_state": {"method": "r²SCAN", "program": "dft", "energy_above_hull_meV_per_atom": 98, "magnetic_order": "antiferromagnetic"}, "notes_on_the_results": {"notes": ["The free electrons' plasma energy is 4.23 eV (4.8 across c and 2.9 along c). The plasmon is given for light polarised across c, where the crystal conducts best. That polarisation's ε₁ first rises through zero at 0.99 eV, but with an ε₂ of 16 that is too damped to count as a plasmon. The lowest zero that is sharp, or has little loss, is the plasmon at 18.56 eV.", "Up to 8 eV, the mean ε₂ of the transitions between bands has local peaks of 27 at 1.8 eV and 11 at 6.5 eV. For light polarised across c, the ε₂ of the transitions between bands is already over 1 at 0.3 eV, the lowest energy that is looked at, so no onset is given. A clear window, in which it stays under 1 just above the plasmon, is looked for only where the plasmon lies under 5 eV.", "At 633 nm, depending on the polarisation, it reflects 56% across c and 58% along c, a contrast of 2 points.", "The absorption of a small sphere of it in water has no strong, clear peak between 0.5 and 5 eV, but rises to 44 μm² per μm³ by 5 eV. The sphere's plasmon needs ε₁ near −3.5 and a small ε₂.", "From 2.72 eV to 4.08 eV, ε₁ is negative for one polarisation and positive for another, and that is the widest of several such stretches. But to count as hyperbolic it has to be larger in size than ε₂ in both, and no such range is 0.05 eV wide. Within that stretch it comes nearest at 3.24 eV, where ε is 3.6 + 12i across c and −3.8 + 14i along c."]}, "run_times": {"this_property": ["r²SCAN single point with independent-particle optics (8 atoms, 810 k-points, 405-point k-mesh for the optics, 117 bands, k·p interpolation between the k-points, spin-polarised): 2.1 min on 4 vCPUs (AMD EPYC)."]}}